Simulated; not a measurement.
{"formula": "Sr5Au6", "space_group": "Cmmm", "property": "electric field gradients and quadrupole couplings", "method": {"name": "r²SCAN", "program": "dft", "known_error": "These runs use's own PAW data, which differ from the ground state's."}, "notes": ["The gradients are for atoms at rest. Vzz is the tensor's principal value of largest size. A coupling is the size of eQVzz/h, for the isotope's tabulated quadrupole moment Q (Stone, IAEA, INDC(NDS)-0833, 2021). A site's number counts its element's sites in the structure's order.", "Spin–orbit coupling is left out, which can move the gradients at and beside Au. In our tests it moved some heavy elements' by next to nothing, and Bi's in Bi₂Se₃ by over half."], "caution": "Some of these results are doubtful; see the notes after them.", "structure": {"cell": {"a": 4.617, "b": 32.05, "c": 4.256}, "sites": [["Sr", "2a", 0, 0, 0], ["Sr", "4i", 0, 0.3839, 0], ["Sr", "4j", 0, 0.1982, 0.5], ["Au", "4i", 0, 0.2782, 0], ["Au", "4j", 0, 0.0958, 0.5], ["Au", "4j", 0, 0.4574, 0.5]], "relaxed_in": "r²SCAN", "starting_structure": "a guess, made by putting other elements into another crystal's structure, and relaxing or resizing it with learned potentials"}, "values": {"sites": {"Sr1": {"Vzz_1e21_V_per_m2": 2.49, "asymmetry": 0.03, "isotope": "87Sr", "quadrupole_coupling_size_MHz": 18.3, "highest_NQR_line_MHz": 3.06}, "Sr2": {"Vzz_1e21_V_per_m2": -1.78, "asymmetry": 0.49, "isotope": "87Sr", "quadrupole_coupling_size_MHz": 13.1, "highest_NQR_line_MHz": 2.15}, "Sr3": {"Vzz_1e21_V_per_m2": -0.73, "asymmetry": 0.03, "isotope": "87Sr", "quadrupole_coupling_size_MHz": 5.42, "highest_NQR_line_MHz": 0.903}, "Au1": {"Vzz_1e21_V_per_m2": 14.4, "asymmetry": 0.28, "Vzz_axis": "along c", "isotope": "197Au", "quadrupole_coupling_size_MHz": 190, "highest_NQR_line_MHz": 96.4}, "Au2": {"Vzz_1e21_V_per_m2": 18.9, "asymmetry": 0.07, "Vzz_axis": "along c", "isotope": "197Au", "quadrupole_coupling_size_MHz": 250, "highest_NQR_line_MHz": 125}, "Au3": {"Vzz_1e21_V_per_m2": 22.1, "asymmetry": 0.49, "Vzz_axis": "along c", "isotope": "197Au", "quadrupole_coupling_size_MHz": 293, "highest_NQR_line_MHz": 152}}}, "ground_state": {"method": "r²SCAN", "program": "dft", "energy_above_hull_meV_per_atom": 2, "magnetic_order": "none"}, "notes_on_the_results": {"notes": ["By Löwdin's projections in the DFT code, Au1's d orbitals hold 9.71 electrons, and dxy + dx²−y² − (dxz + dyz)/2 − dz² is 0.00, with z along the axis of Vzz; Au2's d orbitals hold 9.71 electrons, and dxy + dx²−y² − (dxz + dyz)/2 − dz² is −0.01, with z along the axis of Vzz; Au3's d orbitals hold 9.73 electrons, and dxy + dx²−y² − (dxz + dyz)/2 − dz² is 0.00, with z along the axis of Vzz. These counts move charge from anions to cations, so they compare only between sites with like neighbours, and to about 0.03 electron. A positive imbalance makes Vzz more positive, but uneven p orbitals, which aren't counted, often outweigh it.", "The gradient at Au1, Au2 and Au3 is less sure than the known error says. Those of linear gold(I) were 11 to 38% too small, and those of square-planar gold(III) up to 1.9 mm/s off, most of all where the measured one is near zero.", "At Sr1, Sr2 and Sr3, a coarser mesh of k-points may change the gradient by up to a quarter, or by 0.04 × 10²¹ V/m² where it is small."]}, "run_times": {"this_property": ["r²SCAN single point with electric field gradients (11 atoms, 560 k-points): 93 s on 4 vCPUs (Intel Xeon).", "r²SCAN single point with electric field gradients on a coarser k-mesh as a check (11 atoms, 288 k-points): 82 s on 4 vCPUs (Intel Xeon).", "r²SCAN single point (11 atoms, 288 k-points): 55 s on 4 vCPUs (AMD EPYC).", "Together these used 15 vCPU-minutes."]}}